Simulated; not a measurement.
{"formula": "Na2SrF4", "space_group": "I4_1/amd", "property": "spin–orbit splittings at the band edges", "method": {"name": "r²SCAN with spin–orbit coupling", "program": "dft", "known_error": "In our tests on 11 semiconductors with no atom heavier than tellurium, r²SCAN's split-off energies were typically 5% under the measured ones (in Carrier and Wei, arXiv:cond-mat/0403409), while its gaps are usually too narrow, and its spin splittings have had only one test against measurement (Sakano et al., arXiv:1205.3005)."}, "notes": ["The bands, and so the gap, were made self-consistent with spin–orbit coupling, with no atom moved.", "The crystal has an inversion, which with time reversal keeps every level twofold, so no band's spins are split.", "The remaining notes are on the crystal's structure and ground state.", "The gap of a halide in r²SCAN is typically 25 to 35% too narrow, by our tests."], "structure": {"origin_choice": 2, "cell": {"a": 7.427, "c": 7.177}, "sites": [["Na", "8c", 0, 0, 0], ["Sr", "4b", 0, 0.25, 0.375], ["F", "16h", 0, 0.0687, 0.6914]], "relaxed_in": "r²SCAN", "starting_structure": "a calculated one from the Alexandria database"}, "values": {"r²SCAN_gap_without_the_coupling_eV": 7.04, "r²SCAN_gap_with_the_coupling_eV": 7.01, "valence_top_at": "Γ", "conduction_bottom_at": "Γ", "valence_spin_splitting_meV": 0, "valence_spin_splitting_coefficient_α_eV_Å": 0, "conduction_spin_splitting_meV": 0, "conduction_spin_splitting_coefficient_α_eV_Å": 0}, "ground_state": {"method": "r²SCAN", "program": "dft", "energy_above_hull_meV_per_atom": 53, "magnetic_order": "none"}, "notes_on_the_results": {"notes": ["Without the coupling, neither edge is a threefold level that lies clear of the other bands, so no split-off energy is given."]}, "run_times": {"this_property": ["r²SCAN+SOC single point with band energies (14 atoms, 45 k-points, with a search for the band edges over many further k-points): 9 s on 16 vCPUs (AMD EPYC)."]}}